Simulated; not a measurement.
{"formula": "Cu2CoSnS4", "space_group": "I-42m", "property": "altermagnetism and spin splitting", "method": {"name": "r²SCAN", "program": "dft", "known_error": "Its classing of a given order agreed with a second analysis for all 137 antiferromagnets in our tests, so it is as sure as the calculated order and structure."}, "notes": ["These values belong to the calculated collinear order, which may well not be the real one, and another order would have others.", "In the calculated order, spins are opposed in half of the Co–Co pairs at 5.38 Å and in half at 6.57 Å. The real crystal's pattern can be another.", "The values leave out spin–orbit coupling.", "The remaining notes are on the crystal's structure and ground state.", "r²SCAN can choose the wrong magnetic order, or give one to a crystal that really has none."], "caution": "The crystal's structure or ground state is in some doubt; see the notes after the results.", "structure": {"cell": {"a": 5.381, "c": 10.713}, "sites": [["Cu", "4d", 0, 0.5, 0.25], ["Co", "2a", 0, 0, 0], ["Sn", "2b", 0, 0, 0.5], ["S", "8i", 0.237, 0.237, 0.1315]], "relaxed_in": "r²SCAN", "starting_structure": "a measured one from the Crystallography Open Database"}, "values": {"is_altermagnet": false, "largest_spin_moment_within_a_sphere_μB": 2.25}, "ground_state": {"method": "r²SCAN", "program": "dft", "energy_above_hull_meV_per_atom": 0, "magnetic_order": "antiferromagnetic"}, "notes_on_the_results": {"notes": ["It isn't an altermagnet, since a translation takes one spin's atoms to the other's, which makes the two spins' bands the same at every k-point. None of the orders that were searched is one.", "The remaining notes are on the crystal's structure and ground state.", "Without a U, the gap in r²SCAN of a compound with moments on an open d shell can be several times too narrow."]}}